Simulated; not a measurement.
{"formula": "ZrPd8Cu2", "space_group": "C2/m", "property": "Bader charges", "method": {"name": "r²SCAN, with Bader's analysis of the density", "program": "our DFT code", "known_error": "In our tests on over 100 crystals, our DFT code's and VASP's mean charges of an element differed by 0.01 e in the median, and by about 0.3 e at most, in perchlorates, where our DFT code's match a calculation with all the electrons."}, "notes": ["Sites are numbered by element in the order of the structure's list, and are given only where an element's atoms differ by 0.05 e or more.", "A Bader charge is not an oxidation state: in a salt it's usually smaller, and in an alloy it also counts how the atoms share the space.", "Our own script averages the atoms' charges, and gives any maximum of the density on a bond between two like atoms of a non-metal or metalloid to those atoms.", "Electrons between the atoms, as in an electride, count as an atom's unless the density has a maximum there."], "structure": {"cell": {"a": 13.844, "b": 3.992, "c": 6.156, "beta": 106.56}, "sites": [["Zr", "2a", 0, 0, 0], ["Pd", "4i", 0.0979, 0, 0.4613], ["Pd", "4i", 0.1829, 0, 0.9193], ["Pd", "4i", 0.3582, 0, 0.8027], ["Pd", "4i", 0.453, 0, 0.2721], ["Cu", "4i", 0.273, 0, 0.361]], "relaxed_in": "r²SCAN", "starting_structure": "a calculated one from the Alexandria database"}, "values": {"mean_charges_e": {"Zr": 1.84, "Pd": -0.29, "Cu": 0.25}, "charges_of_unlike_sites_e": {"Pd1": -0.26, "Pd2": -0.25, "Pd3": -0.34, "Pd4": -0.31}, "mean_basin_volumes_Å3": {"Zr": 12.0, "Pd": 16.0, "Cu": 11.6}}, "ground_state": {"method": "r²SCAN", "program": "our DFT code", "energy_above_hull_meV_per_atom": 25, "magnetic_order": "none"}, "run_times": {"this_property": ["Our DFT code, r²SCAN single point with Bader charges (11 atoms, 600 k-points): 27 s on 16 vCPUs (AMD EPYC)."]}}